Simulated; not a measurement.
{"formula": "YMgAg4", "space_group": "C2/m", "property": "orbital make-up of the electronic states", "method": {"name": "r²SCAN, with Löwdin's projections of the states", "program": "our DFT code", "known_error": "In our tests on 61 crystals, our DFT code and VASP agreed within 0.05 eV on a centre and 1 point on a share nine times in ten, but another choice of orbitals often changes a share by 10 to 60% of itself, and typically moves a centre by 0.1 eV, or by 0.3 for an early metal's d and 0.7 for a metal's p."}, "notes": ["Our DFT code projects the states on free atoms' orbitals, made orthogonal by Löwdin's method, and our own script averages over energy, so counts and shares are approximate.", "A shell's centre is the mean energy of the middle 80% of its filled states, over all its element's atoms, and its marks are the means around their 10% and 90% points. Its count includes its share of the bonds, so a formally empty shell has one too.", "Energies are from the Fermi level, and states are counted down to −12 eV, or −17 for Y 4d. A shell may have gaps between its marks, so its centre is a mean and needn't be a level. Weight in a distant band can pull a mark far out, and the centre too.", "Densities of states are of both spins, and are converged to about 5%, except beside narrow peaks and in dips. Those at the Fermi level are averaged over about 0.1 eV, so beside a steep edge they take in its tail.", "The d shell of Y is wide enough to take in part of the neighbours' states, so its weight in the filled states and at the Fermi level can be too high."], "caution": "Some of these results are doubtful; see the notes after them.", "values": {"filled_shells": {"Y 4d": {"electrons_per_atom": 2.3, "centre_eV": -2.13, "lower_mark_eV": -5.7, "upper_mark_eV": -0.2}, "Ag 4d": {"electrons_per_atom": 9.8, "centre_eV": -5.08, "lower_mark_eV": -5.9, "upper_mark_eV": -4.2}}, "states_at_the_fermi_level_per_eV_per_atom": 0.42, "mean_states_per_eV_per_atom_in_ranges_from_the_fermi_level": {"−1.5 to 0 eV": 0.37, "−0.3 to 0 eV": 0.42, "0 to 0.3 eV": 0.42, "0 to 1.5 eV": 0.37}, "shares_at_the_fermi_level_percent": {"Y 4d": 41, "Ag 4d": 6, "the rest": 53}, "states_at_the_fermi_level_per_eV_per_atom_of_its_element": {"Y 4d": 1.02, "Ag 4d": 0.035}}, "structure": {"cell": {"a": 9.639, "b": 3.723, "c": 6.978, "beta": 109.56}, "sites": [["Y", "2a", 0, 0, 0], ["Mg", "2c", 0, 0, 0.5], ["Ag", "4i", 0.3318, 0, 0.1877], ["Ag", "4i", 0.3342, 0, 0.6505]], "relaxed_in": "r²SCAN", "starting_structure": "a calculated one from the Alexandria database"}, "ground_state": {"method": "r²SCAN", "program": "our DFT code", "energy_above_hull_meV_per_atom": 53, "magnetic_order": "none"}, "notes_on_the_results": {"notes": ["Within 1.5 eV of the Fermi level the density of states, per eV and atom and averaged over about 0.1 eV, is highest (0.58) at +1.45 eV. Within 1.5 eV of the Fermi level it is lowest (0.21) at +1.05 eV.", "The rest of the states lies in shells that aren't named, such as most elements' outer s, or in no orbital, as between the atoms. At the Fermi level it is so large that the named shells are a poor description. Most metals' empty p shells aren't projected on, so their neighbours' counts and shares take in part of that weight.", "The remaining notes are on the crystal's structure and ground state.", "Another structure of this formula, one built by analogy with a form of YMgCu₄, in space group F-43m, lies 10 meV per atom below the crystal."]}, "run_times": {"this_property": ["Our DFT code, r²SCAN single point with density of states (6 atoms, 600 k-points, 3,610-point k-mesh for the density of states): 34 s on 16 vCPUs (AMD EPYC)."]}}